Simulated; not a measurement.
{"film": "amorphous Ga₂O₃", "defect": "an oxygen vacancy", "method": "Plane-wave PAW DFT in VASP 6.6.1, with the potentials In_d, Ga_d_GW, Zn, O and H, at 450 eV, in a periodic amorphous cell of about 72 metal atoms, made self-consistent at the one k-point (¼, ¼, ¼). Each run begins with a rough one in PBEsol, which in a charged cell gives a BRMIX warning, as it starts from neutral atoms. Every run is a single point at a structure that r²SCAN relaxed in our DFT code, in a cell that a learned potential had quenched. A defect's structure is a minimum from a search about one site. It needn't be the lowest there, nor its charge the stable one. The cell has one defect for about 100 O, and a uniform background cancels any charge. Its O are matched to the perfect film's by the least movement, which also names any vacant site, and a distance from the defect is from the nearest of that site and its H. r²SCAN and LAK are meta-GGAs, and HSE06 is a screened hybrid. A quadrupole coupling, as NMR sees it, is C_Q = eQV_zz/h, where V_zz is the largest principal value in size of the electric field gradient at the nucleus, with the atoms at rest and no spin. η is that tensor's asymmetry, from 0 to 1, and near 1 the sign of C_Q means little. Q is 2.85783 for ²H, −25.58 for ¹⁷O, 772 for ¹¹⁵In, 107 for ⁷¹Ga and 122 for ⁶⁷Zn, in mb (Pyykkö, Mol. Phys. 116, 1328, 2018), the last good to 8%. The cores are frozen, so their polarisation is left out. The atoms described are any H, any hydroxyl's O, the nearest metal to any H on metal and, where electrons are trapped, the nearby metal or pair of metals whose spheres gain most s electrons in r²SCAN. Beside an H, those must also match the metals that hold the electrons in our DFT code. If that leaves no O or no metal, the most changed one is added, which is that within 4 Å whose 1s level the defect moves most, up or down. In, Ga and Zn count as bonded to O within 2.65, 2.35 and 2.5 Å, and to H within 2.45, 2.2 and 2.25, and H to O within 1.3.", "film's_making": "The film is modelled by 8 cubic, periodic and stoichiometric cells of 180 atoms, with no surface and no hydrogen of their own. A learned potential cooled each from a melt, at 10 K/ps from 1,900 to 700 K, at no pressure. r²SCAN relaxed the cells to zero pressure, though a cube keeps a shear stress of about 1 GPa, and aged them: it put a vacancy (neutral, and +2) or a proton at each O, or a hydride beside each metal atom, relaxed, undid that and relaxed again, and kept any form that was over 0.04 eV lower with no O–O or metal–metal bond. A wider search can still find lower ones. A sputtered or ALD film isn't made so, and its structure may differ.", "known_errors": "Against PySCF's r²SCAN with all electrons in 11 small molecules, the gradients at In, Ga and Zn were on average 10 to 12% too small with the usual potentials, and 2 to 4% with semicore ones, which free the next s and p shells. With either they were about 4% too small at O, and 3% too large at H. In four cells of amorphous InGaZnO₄, semicore potentials raised In's by 10%, Ga's by 9% and Zn's by 4%. No value here is corrected for that. In five defects' cells with the usual potentials, a cutoff of 600 eV or four k-points moved an element's in r²SCAN by under 1% on average. No larger cell was tried, and no second code has repeated a film.", "lab_check": "Against seven measured couplings of Zn, Ga and O in crystalline oxides and hydroxides, r²SCAN's median miss was 20%, which misses our bar of 15%, LAK's 20% and HSE06's 18%. r²SCAN's were 20 to 26% too small at three Ga, 43% at the one Zn, and up to 17% too large at three O. With semicore potentials, which we tried afterwards, its median miss was 18%. We found none at In or H, or in a film.", "series": "Quadrupole couplings: oxygen vacancies in amorphous Ga₂O₃", "cell": {"name": "cell 5, site 165", "atoms_with_no_defect": "Ga72 O108", "side_Å": 12.87, "film's_density_g/cm³": 5.26}, "charge": "+2", "metals_about_the_vacant_site_in_the_perfect_film": "Ga3", "atoms_within_4_Å_of_the_defect_or_described_below,_by_their_numbers_in_this_cell,_xyz_in_Å": "the vacant site: 0.00 0.00 0.00; Ga 20: -2.14 0.11 -0.05; Ga 4: 0.59 -1.11 1.74; O 106: -1.33 1.73 -0.12; Ga 41: 0.93 -0.39 -1.99; O 80: -1.60 -1.42 0.79; O 108: -0.15 -1.84 -1.58; O 119: 2.26 0.32 -0.96; O 93: -0.41 0.34 2.57; O 168: 0.84 -2.68 0.70; O 143: 2.35 -0.57 1.59; O 126: 0.05 1.08 -2.70; Ga 22: -0.54 2.54 -1.60; Ga 27: -0.88 -2.99 -0.18; Ga 2: 2.99 1.02 0.70; O 130: -2.79 -0.25 -1.72; O 115: 2.14 2.46 1.54; O 75: -3.35 0.95 1.03; O 160: 0.82 3.44 -0.86; Ga 42: 0.00 2.16 2.97; O 142: 0.33 -2.12 3.29", "nuclei": [{"nucleus": "¹⁷O of atom 80", "is": "the most changed O within 4 Å", "neighbours_(and_how_many_O_each_metal_has)": "Ga at 1.82 Å (4 O), Ga at 1.94 Å (5 O), Ga at 1.98 Å (6 O)", "from_the_defect_Å": 2.28, "in_the_perfect_film": "Ga at 1.79 Å (4 O), Ga at 1.88 Å (5 O), Ga at 1.92 Å (6 O)", "moved_from_there_Å": 0.42, "in_the_perfect_film_in_r²SCAN": {"C_Q_MHz": 4.52, "η": 0.63}, "C_Q_MHz": {"r²SCAN": 3.7, "LAK": 3.57, "HSE06": 3.78}, "η": {"r²SCAN": 0.58, "LAK": 0.59, "HSE06": 0.6}}, {"nucleus": "⁷¹Ga of atom 4", "is": "the most changed metal within 4 Å", "neighbours": "O at 1.85, 1.87, 1.90 and 1.95 Å; nearest metal Ga at 2.85 Å", "from_the_defect_Å": 2.15, "in_the_perfect_film": "O at 1.86, 1.88, 1.97, 1.98 and 2.04 Å; nearest metal Ga at 2.95 Å", "moved_from_there_Å": 0.28, "in_the_perfect_film_in_r²SCAN": {"C_Q_MHz": -12.9, "η": 0.37}, "C_Q_MHz": {"r²SCAN": 24.8, "LAK": 24.9, "HSE06": 25.5}, "η": {"r²SCAN": 0.25, "LAK": 0.25, "HSE06": 0.26}}], "other_atoms_within_4_Å": {"columns": "the atom (and its neighbours), its distance from the defect in Å, C_Q in MHz in the perfect film in r²SCAN, the same here in r²SCAN, LAK and HSE06, and η here in r²SCAN", "rows": ["Ga 20 (4 O, was 5 O) 2.14 13.8 18.0 18.1 18.7 0.57", "O 106 (Ga3, was Ga4) 2.19 -2.58 4.05 3.79 4.22 0.29", "Ga 41 (4 O, was 5 O) 2.23 9.9 18.6 18.6 19.3 0.75", "O 108 (Ga3) 2.42 4.19 5.09 4.80 5.27 0.94", "O 119 (Ga3) 2.48 4.61 5.83 5.44 6.01 0.82", "O 93 (Ga3) 2.63 5.64 6.71 6.44 6.83 0.23", "O 168 (Ga3) 2.89 5.20 5.79 5.48 5.93 0.75", "O 143 (Ga3) 2.90 6.17 6.96 6.55 7.15 0.34", "O 126 (Ga3) 2.91 5.11 5.42 5.12 5.58 0.29", "Ga 22 (4 O) 3.05 -23.5 -23.1 -23.2 -24.0 0.59", "Ga 27 (6 O) 3.13 13.8 10.3 10.3 10.6 0.31", "Ga 2 (5 O) 3.23 19.6 14.9 14.8 15.3 0.20", "O 130 (Ga3) 3.29 5.65 6.30 5.87 6.50 0.29", "O 115 (Ga3) 3.60 4.67 3.87 3.67 4.04 0.62", "O 75 (Ga3) 3.63 5.30 5.17 4.73 5.41 0.20", "O 160 (Ga3) 3.64 5.27 5.23 4.88 5.42 0.77", "Ga 42 (4 O) 3.67 21.0 -24.8 -25.0 -25.7 0.71", "O 142 (Ga4) 3.93 2.21 2.00 1.89 2.11 0.86"]}, "run_times": ["r²SCAN ground state, with core levels and field gradients, in VASP, 2 runs (179 to 180 atoms): 551 to 764 s each on 16 vCPUs (AMD EPYC).", "LAK ground state, with core levels and field gradients, in VASP (179 atoms): 906 s on 16 vCPUs (AMD EPYC).", "HSE06 ground state, with core levels and field gradients, in VASP (179 atoms): 3,056 s on 16 vCPUs (AMD EPYC)."]}